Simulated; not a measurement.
{"formula": "Sc11Nb3O24", "space_group": "P1", "property": "point defect", "of": {"defect": "interstitial O"}, "method": {"name": "r²SCAN supercell at one k-point, searched from several starting structures in PBEsol, relaxed in VASP, given its energies by single points in our DFT code, corrected for its size, and set against HSE06's band edges", "program": "VASP 6.6.1 for the supercells' structures, with our DFT code for their energies, our DFT code for the band edges and the permittivity, and pydefect 0.10.1 for the correction", "known_error": "This sort of defect wasn't checked systematically, but donors' levels deeper than 0.1 eV were 0.4 eV from measured ones on average, and anion vacancies' 0.6 eV; formation energies were 0.5 eV off for Schottky and Frenkel pairs, nearly all in halides, and a like calculation of neutral oxygen vacancies was 0.8 eV off. All those tests but the oxygen vacancies' had VASP's energies for the supercells, and not our DFT code's. The cells weren't relaxed again in our DFT code, which would usually change the energies only slightly. A capture's relaxation and emission peak are more sensitive to that."}, "notes": ["Charges from +2 to −2 were calculated, in a supercell of 114 atoms whose images lie 9.3 Å apart. There, at one mean-value k-point, away from Γ, VASP relaxed 16 defect structures with PBEsol, and then, with r²SCAN, the best at each charge that the defect held. A relaxation stops, often at its first step in the second functional, once it is predicted to gain under 4 meV more in the first or 8 meV in the second, and that gain is counted. One that runs out of steps may have up to 50 meV left. The size correction (after Kumagai and Oba) uses a static permittivity of 25 to 35 by axis.", "The remaining notes are on the crystal's structure and ground state.", "In a wide-gap oxide of Ti, V, Nb, Ta, Mo or W, the gap in r²SCAN is typically 0 to 15% below the measured edge of absorption, by our tests."], "caution": "Some of these results are doubtful; see the notes after them.", "values": {"host_band_gap_eV": 4.8, "stable_charges": [2, 1, 0, -2], "transition_levels": [{"charges": "+2/+1", "above_valence_band_eV": 0.51, "below_conduction_band_eV": 4.29}, {"charges": "+1/0", "above_valence_band_eV": 1.13, "below_conduction_band_eV": 3.67}, {"charges": "0/-2", "above_valence_band_eV": 1.81, "below_conduction_band_eV": 2.99}], "formation_energy_with_fermi_level_at_valence_band_top_eV": {"+2": 0.95, "+1": 1.46, "0": 2.59, "-2": 6.21}, "formation_energy_with_fermi_level_in_mid_gap_eV": 1.41, "growth_for_these_energies": {"favours_the_defect": "most", "chemical_potentials_from_elements_at_0_K_eV": {"O": -1.1}, "in_equilibrium_with": ["the phases into which the crystal would decompose, in its place", "O₂ gas at 1000 K and 1 bar"]}, "opposite_growth": {"chemical_potentials_from_elements_at_0_K_eV": {"O": -3.91}, "in_equilibrium_with": ["the phases into which the crystal would decompose, in its place", "solid Sc₂O₃ from the Materials Project", "solid ScNbO₄ from the Materials Project", "solid ScNb₃O₆ from our own calculations"], "adds_to_formation_energy_eV": 2.81}, "unpaired_electrons": {"+2": 0, "+1": 1, "0": 0, "-2": 0}, "capture_of_a_carrier": {"charge_before": 1, "captures": "electron", "zero_phonon_line_eV": 3.67, "relaxation_energy_eV": 0.9, "mean_phonon_energy_meV": 69, "huang_rhys_factor": null, "classical_barrier_to_nonradiative_capture_eV": 2.13, "emission_peak_if_radiative_eV": 2.77, "emission_width_at_300_K_eV": 0.63}}, "structure": {"cell": {"a": 7.866, "b": 7.887, "c": 7.921, "alpha": 71.33, "beta": 72.25, "gamma": 72.31}, "sites": [["Sc", "1a", 0, 0, 0], ["Sc", "1a", 0.02, 0.7955, 0.6767], ["Sc", "1a", 0.1776, 0.3567, 0.8835], ["Sc", "1a", 0.2123, 0.1602, 0.5556], ["Sc", "1a", 0.3159, 0.971, 0.2177], ["Sc", "1a", 0.4994, 0.4954, 0.4864], ["Sc", "1a", 0.5347, 0.2833, 0.176], ["Sc", "1a", 0.6789, 0.8613, 0.3817], ["Sc", "1a", 0.7099, 0.6495, 0.0634], ["Sc", "1a", 0.8231, 0.4649, 0.7112], ["Sc", "1a", 0.8914, 0.1789, 0.3511], ["Nb", "1a", 0.0995, 0.5815, 0.2858], ["Nb", "1a", 0.3928, 0.6759, 0.8419], ["Nb", "1a", 0.6062, 0.0791, 0.7762], ["O", "1a", 0.0194, 0.2416, 0.7842], ["O", "1a", 0.0208, 0.3498, 0.4033], ["O", "1a", 0.0982, 0.1642, 0.1095], ["O", "1a", 0.1123, 0.9897, 0.4583], ["O", "1a", 0.1904, 0.8041, 0.1544], ["O", "1a", 0.2032, 0.8935, 0.7818], ["O", "1a", 0.2502, 0.5063, 0.0333], ["O", "1a", 0.2794, 0.5882, 0.6887], ["O", "1a", 0.3298, 0.4332, 0.3643], ["O", "1a", 0.3787, 0.2137, 0.6912], ["O", "1a", 0.4371, 0.0641, 0.3713], ["O", "1a", 0.4749, 0.1511, 0.0073], ["O", "1a", 0.52, 0.7443, 0.285], ["O", "1a", 0.5157, 0.8382, 0.8952], ["O", "1a", 0.588, 0.6626, 0.6169], ["O", "1a", 0.6056, 0.4887, 0.9466], ["O", "1a", 0.6918, 0.3027, 0.6441], ["O", "1a", 0.6911, 0.4024, 0.2686], ["O", "1a", 0.742, 0.9841, 0.5552], ["O", "1a", 0.7774, 0.0793, 0.1919], ["O", "1a", 0.8303, 0.9384, 0.8685], ["O", "1a", 0.8809, 0.7072, 0.1903], ["O", "1a", 0.9333, 0.5636, 0.8676], ["O", "1a", 0.9698, 0.6586, 0.5079]], "relaxed_in": "r²SCAN", "starting_structure": "a calculated one from the Materials Project"}, "ground_state": {"method": "r²SCAN", "program": "our DFT code", "energy_above_hull_meV_per_atom": 8, "magnetic_order": "none"}, "notes_on_the_results": {"notes": ["Aligned by the mean electrostatic potential, HSE06's valence-band top lies 0.67 eV below r²SCAN's, and its conduction-band bottom 0.46 eV above r²SCAN's, whose gap is 3.67 eV with the supercell's settings. Unless it is said below, a deep level stays put while those edges move, so its depth changes by that edge's shift.", "The formation energies and levels are from single points in our DFT code with r²SCAN, at the same k-point, on the structures that VASP relaxed: the perfect cell's and the defect's at charges of +2, +1, 0, −1 and −2, and also as the trapped hole distorts it. The elements' energies are our DFT code's too, as the chemical potentials are. The structures, the spins, the orbitals that decide which states count and the relaxation that follows a capture are VASP's. So are r²SCAN's own gap and band edges above, and the energy by which the perfect crystal traps a carrier, which therefore compares only roughly with the energies here.", "The level (0/−2) takes more than one electron at once (negative U), and there the charge −1 lies 0.59 eV higher with its hole self-trapped (and its self-interaction taken out).", "At a charge of −2, it has 1 Nb at 2.06 Å, 3 Sc at 2.07 to 2.12 Å and 6 O at 2.41 to 2.46 Å. At a charge of 0, it has 1 O at 1.45 Å. At a charge of +1, with one unpaired electron and 75% of the atoms' spin on three O, it has 1 O at 1.41 Å. At a charge of +2, it has 1 O at 1.39 Å.", "These energies put the crystal 8 meV per atom above its competing phases of other formulas, which is within the functional's error, so it is taken as level with them, which narrows the chemical potentials' range or fixes them. From its element at 0 K, whatever else that would form, it costs 1.10 eV less.", "At a charge of +1 the defect can capture an electron from the conduction-band bottom, which frees 3.67 eV. The atoms then move, and give 0.90 eV to phonons, so the emission peaks at 2.77 eV. Of that relaxation, 0.29 eV is the correction for the cell's size, mostly for the ions' polarisation beyond it. The motion and its forces are only those within the cell. By the forces that set off that motion, the phonons' mean energy is 69 meV, and so the Huang–Rhys factor is 13. That makes the band 0.59 eV wide at half its height in the cold, and 0.63 eV at 300 K. The two states' parabolas cross 2.1 eV up, which is the classical barrier to capture without light. Any error in HSE06's gap passes into these energies. Stiff modes rule the phonons' mean energy, and far softer ones may rule the atoms' motion, so that Huang–Rhys factor can't be trusted. The electron is taken from its band's edge, though by this method it first traps itself in this crystal, by 0.76 eV, which would lower the zero-phonon line by as much. In our tests in GaN, this method's emission peaks were 0.15 to 0.9 eV too low.", "With the Fermi level at the valence-band top, the formation energy is 4.99 eV at a charge of −1. By these runs that charge is never stable.", "O₂ is taken as no richer than at 1000 K and 1 bar, and all else is at 0 K. With the Fermi level less than 1.69 eV below the conduction-band bottom its energy is below zero, so it would form until it had pushed the Fermi level back.", "The level (+2/+1) lies inside r²SCAN's own valence band, and would leave the gap if it moved with that edge to HSE06's. By this method, the last hole at a charge of +2 is bound hardly more deeply, if at all, than one that traps itself in the perfect crystal, which gains 0.62 eV with its self-interaction avoided. So it may belong or pass to the host, and that charge may not be stable. Each charge's spin was chosen at a k-point that splits degenerate levels, and in PBEsol unless another came close there, so a higher one may be the true one. Only its likeliest places were calculated, so a lower one may have been missed. Only the nearest neighbours are listed, so longer bonds may be left out. In such a compound of Nb, HSE06's gap may be too wide as well as too narrow, and the levels' depths err with it. The edges' error also passes into the formation energies of charged states, and of those with a shallow or localised carrier."]}, "run_times": {"this_property": ["Our DFT code, r²SCAN single point (38 atoms, 3×3×3 k-mesh): 71 s on 4 vCPUs (AMD EPYC).", "Our DFT code, HSE06 single point with band energies (38 atoms, 12 k-points, bands at 3 k-points): 5.1 min on 16 vCPUs (Intel Xeon).", "Our DFT code, r²SCAN single point with band energies (38 atoms, 60 k-points, bands at 4 k-points): 29 s on 16 vCPUs (AMD EPYC).", "Our DFT code, r²SCAN DFPT Γ-point phonons, permittivity and Born charges with their ground state (38 atoms, 3×3×3 k-mesh, further k-points of its own for the field's response): 4.9 min on 16 vCPUs (AMD EPYC).", "pydefect, finite-size charge corrections, 26 runs: 2 to 7 s each on 4 vCPUs, summing to 96 s.", "Our DFT code, r²SCAN single point, 7 runs (1 k-point): from 65 s (114 atoms) to 3.3 min (115 atoms, spin-polarised, charged cell) on 4 vCPUs (Intel Xeon), summing to 14 min.", "Our DFT code, r²SCAN single point with band energies (38 atoms, 60 k-points, bands at 13 k-points): 2.0 min on 4 vCPUs (Intel Xeon).", "Its runs, timed or not, include those on the perfect crystal, and any on an element, but not those behind its hull of competing phases."]}}